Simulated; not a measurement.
{"formula": "CaGa4O7", "space_group": "Pmn2_1", "property": "relaxed structure and formation energy", "method": {"name": "r²SCAN", "program": "dft", "known_error": "On oxides and halides in our tests, it missed measured formation enthalpies by 0.07 eV per atom and volumes by 1% on average. Its competing phases and elements may have used one too. Put on one zero, their energies agreed within 0.13 meV per atom in nine of ten, but about one magnetic run in fifty ended in another state."}, "notes": ["The hull is built from a list of measured and predicted phases of these elements, in the same method. Most of those were relaxed by a learned potential and then loosely by DFT, which in a few left the potential's cell as it was.", "A label such as Ga1 counts that element's sites, in the structure's order.", "The formation energy is relative to fcc Ca, α-Ga and O₂ molecules.", "The gap in r²SCAN is typically 20 to 30% too narrow, by our tests."], "structure": {"cell": {"a": 13.138, "b": 5.233, "c": 4.945}, "sites": [["Ca", "2a", 0, 0.057, 0], ["Ga", "4b", 0.1176, 0.6608, 0.462], ["Ga", "4b", 0.2483, 0.1752, 0.4467], ["O", "2a", 0, 0.802, 0.3426], ["O", "4b", 0.124, 0.7597, 0.8193], ["O", "4b", 0.129, 0.3279, 0.3617], ["O", "4b", 0.23, 0.8387, 0.3195]], "relaxed_in": "r²SCAN", "before_relaxation": {"source": "a calculated one from the Alexandria database", "space_group": "Pmn2_1", "cell": {"a": 13.403, "b": 5.44, "c": 5.09}, "sites": [["Ca", "2a", 0, 0.0091, 0], ["Ga", "4b", 0.1193, 0.6633, 0.4787], ["Ga", "4b", 0.2483, 0.1747, 0.4644], ["O", "2a", 0, 0.7923, 0.3617], ["O", "4b", 0.1256, 0.7658, 0.8284], ["O", "4b", 0.1345, 0.3411, 0.3888], ["O", "4b", 0.224, 0.854, 0.3269]]}}, "values": {"formation_energy_eV_per_atom": -2.197, "energy_above_hull_meV_per_atom": 109, "cohesive_energy_eV_per_atom": 4.97, "band_gap_eV": 3.36, "gap_is_direct": false, "least_direct_gap_eV": 3.39, "density_g_per_cm3": 4.21, "volume_Å3_per_atom": 14.16, "magnetic_order": "none", "dimensions_of_bonding": 3, "is_polar": true, "nearest_neighbours_Å": {"Ga–O": 1.81, "Ca–O": 2.16}, "neighbours": {"Ca": "5 O (1 at 2.16, 2 at 2.42 and 2 at 2.84 Å)", "Ga1 and Ga2": "4 O at 1.81 to 1.89 Å [GaO₄ tetrahedron, angles 100 to 129°]", "O1": "2 Ga at 1.81 Å (117° apart) and 1 Ca at 2.16 Å", "O2": "2 Ga at 1.82 and 1.84 Å (115° apart) and 1 Ca at 2.42 Å", "O3": "2 Ga at 1.81 and 1.82 Å (116° apart) and 1 Ca at 2.84 Å", "O4": "3 Ga (1 at 1.87, 1 at 1.88 and 1 at 1.89 Å)"}, "shortest_distances_of_other_pairs_Å": {"Ga–Ga": 3.07, "Ca–Ga": 3.45}, "lowest_mixture_of_other_formulas": [{"formula": "CaGa2O4", "space_group": "Pna2_1", "share_of_atoms": 0.583, "formation_energy_eV_per_atom": -2.459, "structure_is_from": "the Materials Project"}, {"formula": "Ga2O3", "space_group": "C2/m", "share_of_atoms": 0.417, "formation_energy_eV_per_atom": -2.087, "structure_is_from": "the Materials Project"}], "energy_above_that_mixture_meV_per_atom": 107}, "measured": ["Measured on CaGa4O7 (C2/c): volume 13.36 Å³/atom (diffraction)."], "notes_on_the_results": {"notes": ["DFT reaches this structure both by itself and after a learned potential has taken the relaxation's first steps. No distortion of lower symmetry was looked for, except any that an order of spins or orbitals brings, so the crystal may be unstable against one.", "Through its 5 O, Ca shares corners with 10 Ga. Through its 4 O, Ga1 shares corners with 3 Ca and 5 Ga (Ga–O–Ga 115 to 118°). Through its 4 O, Ga2 shares corners with 2 Ca and 6 Ga (Ga–O–Ga 110 to 118°).", "The crystal lies 109 meV per atom above another structure of this formula, a measured one (COD 2002230) in space group C2/c. That structure has a formation energy of −2.306 eV per atom and 13.5 Å³ per atom, and is listed with 24 atoms in its primitive cell. On its own mesh of k-points, that structure's gap is 3.3 eV in r²SCAN.", "No moments survive from a start with parallel spins.", "The band gap is indirect, from the zone-boundary point k = (0, 0.5, 0) to Γ. The least direct gap lies at Γ. Here k is in the reciprocal axes of the conventional cell."]}, "run_times": {"relaxation_and_ground_state": ["The learned potential PET-MAD, first guess at the structure, which DFT may not use (24 atoms): 13 s on 4 vCPUs (Intel Xeon).", "r²SCAN single point, 2 runs (24 atoms, spin-polarised): 37 s (32 k-points) and 43 s (36 k-points) on 4 vCPUs (AMD EPYC).", "r²SCAN single point (24 atoms, 120 k-points): 17 s on 16 vCPUs (AMD EPYC).", "r²SCAN relaxation (24 atoms, 32 k-points, 6 steps): 16 s on 16 vCPUs (AMD EPYC).", "r²SCAN relaxation (24 atoms, 18 k-points, 6 steps): 33 s on 4 vCPUs (AMD EPYC).", "r²SCAN single point with band energies (24 atoms, 32 k-points, bands at 71 k-points): 25 s on 16 vCPUs (AMD EPYC).", "r²SCAN single point with band energies (24 atoms, 32 k-points, bands at 8 k-points): 28 s on 4 vCPUs (AMD EPYC).", "Together these used 26 vCPU-minutes."]}}